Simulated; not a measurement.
{"formula": "Zn2SiO4", "space_group": "Imma", "property": "lattice thermal conductivity", "of": {"temperature_K": 600}, "method": {"name": "the phonons' Boltzmann equation with three-phonon, four-phonon and isotope scattering, and wave-like tunnelling between branches, on forces from r²SCAN", "program": "The DFT code, phono3py 4.13 and FourPhonon 1.3, with our own scripts for the force constants", "known_error": "In our test of r²SCAN near 300 K on 7 crystals with such strongly damped phonons, it was typically a factor of 1.4 from the measured value, and mostly too low."}, "notes": ["The conductivity is a mean over directions, for the perfect lattice as it is at 0 K, whether or not that survives to this temperature.", "The force constants were fitted to the forces in 50 randomly displaced supercells, with Born charges found by perturbation theory with r²SCAN.", "The strongest bonds set the cubic forces' share, which says little of a loosely held atom.", "The carriers' medians are weighted by the heat that each mode carries, and that of the free path needn't be the product of the other two. These medians follow whichever modes still carry the heat, so more scattering can raise them.", "Branches are counted from the lowest at each wavevector.", "The phonons' mesh has 210 wavevectors, and a listed mode's share of the heat is that of all its equivalent wavevectors together. The modes nearest Γ also stand for the longer waves that the mesh misses, so their shares, and those of the lowest frequencies, depend on the mesh. The four-phonon rates are sampled at random, so the lifetime and share of a mode that is scattered mostly that way can be far off.", "Tunnelling between branches is in the conductivity, and is left out of the shares of the heat and of the medians.", "The grains' walls are taken to scatter every phonon. The values by axis within one grain have the bulk crystal's tunnelling.", "An element's sites are numbered in the order in which the structure lists them.", "Wavevectors q are in the reciprocal axes of the conventional cell.", "The remaining notes are on the crystal's structure and ground state.", "A real form can lie above another if it is made at high pressure or temperature. DFT can also misrank two forms, as r²SCAN puts rutile above anatase, and hcp Co above bcc.", "The gap in r²SCAN is typically 20 to 30% too narrow, by our tests."], "caution": "Some of these results are doubtful; see the notes after them.", "values": {"conductivity_W_per_m_K": 2.9, "conductivity_by_axis_W_per_m_K": {"a": 3.4, "b": 3.0, "c": 2.3}, "isotopically_pure_conductivity_W_per_m_K": 2.9, "conductivity_in_100_nm_grains_W_per_m_K": 2.5, "conductivity_by_axis_within_one_100_nm_grain_W_per_m_K": {"a": 2.9, "b": 2.6, "c": 1.9}, "frequency_below_which_heat_is_carried_in_100_nm_grains_cm-1": {"50%": 77, "90%": 395}, "percent_of_heat_by_the_lowest_three_branches_in_100_nm_grains": 62, "lattice_thermal_diffusivity_mm2_per_s": 0.76, "isochoric_heat_capacity_MJ_per_m3_K": 3.79, "heat_carriers": {"median_free_path_nm": 14, "median_speed_km_per_s": 3.6, "median_lifetime_ps": 4.0, "percent_of_heat_capacity_that_carries_half_the_heat": 0.35}, "frequency_below_which_heat_is_carried_cm-1": {"50%": 67, "90%": 318}, "percent_of_heat_by_frequency_cm-1": {"0 to 100": 72, "100 to 200": 14, "200 to 300": 4, "300 to 400": 3, "400 to 500": 2, "500 to 600": 1, "over 600": 4}, "percent_of_heat_by_branch": {"1": 20, "2": 35, "3": 14, "4": 2, "5": 1, "6": 2, "7 to 84": 26}, "modes_that_carry_the_most_heat": [{"branch": 2, "at": "q = (1/7, 1/3, 1/5)", "equivalent_wavevectors": 8, "frequency_cm-1": 64, "speed_km_per_s": 3.9, "lifetime_ps": 8.5, "percent_of_heat": 5.7}, {"branch": 2, "at": "q = (1/7, 0, 0)", "equivalent_wavevectors": 2, "frequency_cm-1": 34, "speed_km_per_s": 4.0, "lifetime_ps": 23, "percent_of_heat": 4.9}, {"branch": 3, "at": "q = (0, 1/3, 0)", "equivalent_wavevectors": 2, "frequency_cm-1": 76, "speed_km_per_s": 7.3, "lifetime_ps": 5.3, "percent_of_heat": 4.5}, {"branch": 2, "at": "q = (0, 0, 1/5)", "equivalent_wavevectors": 2, "frequency_cm-1": 32, "speed_km_per_s": 3.9, "lifetime_ps": 23, "percent_of_heat": 4.5}, {"branch": 3, "at": "q = (1/7, 0, 0)", "equivalent_wavevectors": 2, "frequency_cm-1": 65, "speed_km_per_s": 7.6, "lifetime_ps": 5.8, "percent_of_heat": 4.3}, {"branch": 2, "at": "q = (1/7, 1/3, 0)", "equivalent_wavevectors": 4, "frequency_cm-1": 56, "speed_km_per_s": 4.2, "lifetime_ps": 9.6, "percent_of_heat": 4.1}, {"branch": 1, "at": "q = (0, 0, 1/5)", "equivalent_wavevectors": 2, "frequency_cm-1": 30, "speed_km_per_s": 3.7, "lifetime_ps": 24, "percent_of_heat": 3.9}, {"branch": 2, "at": "q = (0, 1/3, 0)", "equivalent_wavevectors": 2, "frequency_cm-1": 37, "speed_km_per_s": 3.7, "lifetime_ps": 16, "percent_of_heat": 3.5}], "heat_capacity_weighted_anharmonic_linewidth_percent_of_frequency": 6.2, "cubic_forces_at_classical_thermal_displacements_percent_of_harmonic": 20, "four_phonon_percent_of_heat_carrying_phonons_scattering": 17, "tunnelling_percent_of_conductivity": 35}, "structure": {"cell": {"a": 5.736, "b": 11.498, "c": 8.389}, "sites": [["Zn", "4a", 0, 0, 0], ["Zn", "4e", 0, 0.25, 0.0303], ["Zn", "8g", 0.25, 0.6258, 0.25], ["Si", "8h", 0, 0.1208, 0.3828], ["O", "4e", 0, 0.25, 0.285], ["O", "4e", 0, 0.25, 0.7852], ["O", "8h", 0, 0.012, 0.2571], ["O", "16j", 0.2367, 0.123, 0.4916]], "relaxed_in": "r²SCAN", "starting_structure": "a measured one from the Crystallography Open Database"}, "ground_state": {"method": "r²SCAN", "program": "dft", "energy_above_hull_meV_per_atom": 83, "magnetic_order": "none"}, "notes_on_the_results": {"notes": ["The conductivity would be 15% higher without four-phonon scattering, and unchanged in the relaxation-time approximation.", "Our own correction for the longest sound waves, which phono3py's mesh samples poorly, gives 13% of the conductivity.", "Tunnelling isn't calculated again for the mean values without four-phonon scattering, with one isotope of each element and in grains, but is held at 0.99 W/(m K).", "By the fitted force constants, the lowest optical mode at Γ is 85 cm⁻¹, with 96% of its kinetic energy on Zn (77% on Zn3); and the lowest mode of the waves that double the cell, at q = (0, 1/2, 1/2), is 78 cm⁻¹, moving the atoms mostly along a, with 88% of its kinetic energy on Zn (86% on Zn3).", "At 600 K its phonons are strongly damped. Heat then also shifts their frequencies, which is left out, and can change the value by a third or more.", "A separate calculation of its harmonic spectrum, by frozen waves, found no imaginary mode at its own wavevectors.", "The remaining notes are on the crystal's structure and ground state.", "The crystal lies 83 meV per atom above another structure of this formula, a measured one (COD 9007627) in space group R-3."]}, "run_times": {"this_property": ["Drawing of randomly displaced supercells: 2 s on 4 vCPUs (AMD EPYC).", "r²SCAN single point, 54 runs: from 10 s (84 atoms, 6 k-points) to 35 s (140 atoms, 6 k-points) on 16 vCPUs (AMD EPYC), summing to 19 min.", "r²SCAN DFPT permittivity and Born charges with their ground state (28 atoms, 32 k-points, further k-points of its own for the field's response): 26 s on 16 vCPUs (AMD EPYC).", "phono3py and FourPhonon, phonon Boltzmann transport with three-phonon scattering and randomly sampled four-phonon processes, after a fit of force constants to given forces (28 atoms, 210 three-phonon q-points): 4.9 min on 16 vCPUs (AMD EPYC).", "Together these used 6.4 vCPU-hours."]}}